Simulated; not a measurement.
{"formula": "SrMg2Au", "space_group": "Cmcm", "property": "electron–phonon coupling and superconductivity", "method": {"name": "Harmonic phonons and their coupling to the electrons by linear response in PBEsol, with spin–orbit coupling, and then the isotropic Eliashberg equations, with an assumed μ* of 0.13, the conventional value (arXiv:cond-mat/9604124), which we take at the phonons' root mean square energy", "program": "dft", "known_error": "In our tests on 11 heavy superconductors it gave 0.4 to 3.4 times the measured transition temperatures, and typically 0.8 times."}, "notes": ["The mesh of phonons stands for a supercell 11 Å wide. The electrons' smearing of 0.4 eV, with which the phonons were calculated, can hide a weak charge-density wave. For the sums over the Fermi surface, the phonons and their coupling were interpolated onto a much denser mesh.", "A transition temperature of zero means that none was found down to 0.1 K.", "It's in PBEsol since we don't run r²SCAN's linear response with spin–orbit coupling."], "caution": "Some of these results are doubtful; see the notes after them.", "structure": {"cell": {"a": 4.43, "b": 11.314, "c": 8.362}, "sites": [["Sr", "4c", 0, 0.0523, 0.25], ["Mg", "8f", 0, 0.3355, 0.0589], ["Au", "4c", 0, 0.7701, 0.25]], "relaxed_in": "r²SCAN", "starting_structure": "a calculated one from the Materials Cloud three-dimensional crystals database, as copied in the data set Massive Atomic Diversity"}, "values": {"electron_phonon_coupling_lambda": 0.29, "lambda_by_the_element_that_moves": {"Sr": 0.08, "Mg": 0.12, "Au": 0.09}, "three_lowest_branches_share_of_lambda_percent": 22, "most_strongly_coupled_share_of_the_zone_that_gives_half_of_lambda_percent": 44, "superconducting_temperature_K": 0.0, "superconducting_temperature_at_other_mu_star_K": {"0.10": 0, "0.16": 0}, "superconducting_temperature_anisotropic_K": 0.0, "sommerfeld_coefficient_with_phonon_enhancement_mJ_per_K2_per_mol_of_formula_units": 7.0, "states_of_both_spins_at_fermi_level_per_eV_per_atom": 0.57, "plasma_energy_eV": 3.7, "root_mean_square_fermi_speed_1e6_m_per_s": 0.48, "coupling_weighted_logarithmic_mean_phonon_energy_meV": 12, "coupling_weighted_root_mean_square_phonon_energy_meV": 16, "lambda_times_mean_square_phonon_energy_meV2": 79, "phonon_energy_below_which_half_of_lambda_lies_meV": 13, "highest_phonon_energy_meV": 30}, "ground_state": {"method": "r²SCAN", "program": "dft", "energy_above_hull_meV_per_atom": 0, "magnetic_order": "none"}, "notes_on_the_results": {"notes": ["The values aren't for the structure given, but for the one to which it relaxes again in PBEsol without spin–orbit coupling, where its volume is 3.1% smaller.", "The density of states is averaged over much less than 0.1 eV, and a mean over that range differs from it.", "With an eighth of the points on the mesh for the Fermi surface, λ comes out 1% higher. The full mesh's density of states is within 3% of the converged one. The phonons' own mesh wasn't refined. At q = (0, 0, 0.5), q = (0, 1, 0), q = (0.5, 0.5, 0) and q = (0.5, 0.5, 0.5) in the reciprocal axes of the cell that is given, where a distortion would double the primitive cell, the phonons are merely interpolated, so an instability there could be missed."]}, "run_times": {"this_property": ["PBEsol single point, 2 runs (8 atoms): 7 s (48 k-points) and 21 s (480 k-points) on 4 vCPUs (Intel Xeon).", "PBEsol relaxation (8 atoms, 240 k-points, 5 steps): 23 s on 4 vCPUs (Intel Xeon).", "PBEsol+SOC DFPT electron–phonon coupling with its ground state, Boltzmann resistivity and Eliashberg equations (8 atoms, 162 k-points, 6-point q-mesh, 3,072-point fine k- and q-mesh): 1.8 h on 60 vCPUs (Intel Xeon).", "Together these used 106 vCPU-hours."]}}